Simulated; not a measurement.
{"formula": "BaCaVF7", "space_group": "P2_1/c", "property": "band gap", "method": {"name": "HSE06, without phonons or spin–orbit coupling", "program": "dft", "known_error": "In our tests on 44 magnetic insulators of 3d metals, HSE06 missed the measured gap, mostly an edge of absorption, by 0.7 eV on average, and was usually too wide."}, "notes": ["Excitations within a partly filled d shell can absorb light far below this gap.", "The remaining notes are on the crystal's structure and ground state.", "r²SCAN+U can choose the wrong magnetic order, or give one to a crystal that really has none."], "caution": "The crystal's structure or ground state is in some doubt; see the notes after the results.", "structure": {"cell": {"a": 5.571, "b": 10.867, "c": 9.439, "beta": 92.04}, "sites": [["Ba", "4e", 0.2296, 0.155, 0.4761], ["Ca", "4e", 0.2175, 0.5731, 0.3643], ["V", "4e", 0.3035, 0.6532, 0.7052], ["F", "4e", 0.0248, 0.7372, 0.7726], ["F", "4e", 0.1046, 0.5206, 0.1458], ["F", "4e", 0.151, -0.0101, 0.1086], ["F", "4e", 0.2218, 0.7355, 0.5278], ["F", "4e", 0.4118, 0.1084, 0.897], ["F", "4e", 0.4031, 0.5568, 0.8632], ["F", "4e", 0.4985, 0.7047, 0.2789]], "relaxed_in": "r²SCAN+U (U = 1 eV on V)", "starting_structure": "a calculated one from the Materials Project"}, "values": {"band_gap_eV": 3.7, "gap_type": "direct", "valence_top_at": "Γ", "conduction_bottom_at": "Γ", "least_direct_gap_eV": 3.7, "sizes_of_the_largest_moments_within_atomic_spheres_μB": {"V": 1.51}}, "ground_state": {"method": "r²SCAN+U", "program": "dft", "energy_above_hull_meV_per_atom": 30, "band_gap_eV": 1.88, "magnetic_order": "ferromagnetic", "kind_of_order_is_decided_in_this_method": false}, "notes_on_the_results": {"notes": ["Both edges belong to the majority spin.", "The remaining notes are on the crystal's structure and ground state.", "The crystal's relaxation moved far from the starting structure.", "The magnetic order is undecided, since the lowest states are too close to rank with confidence."]}, "run_times": {"this_property": ["HSE06 single point with band energies (40 atoms, 16 k-points, bands at 4 k-points, spin-polarised): 1.9 min on 32 vCPUs (AMD EPYC)."]}}